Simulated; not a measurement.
{"formula": "RaSr2O3", "space_group": "P-3m1", "property": "relaxed structure and formation energy", "method": {"name": "r²SCAN", "program": "dft", "known_error": "On oxides and halides in our tests, it missed measured formation enthalpies by 0.07 eV per atom and volumes by 1% on average."}, "notes": ["A learned potential took the relaxation's first steps, and DFT finished it. No distortion of lower symmetry was looked for, except any that an order of spins or orbitals brings, so the crystal may be unstable against one.", "The values with spin–orbit coupling rest on a further run, with no atom moved. All the others leave it out.", "The hull is built from a list of measured and predicted phases of these elements, in the same method. Most of those were relaxed by a learned potential and then loosely by DFT, which in a few left the potential's cell as it was.", "A label such as O1 counts that element's sites, in the structure's order.", "The formation energy is relative to bcc Ra, fcc Sr (ferromagnetic in r²SCAN, unlike the real metal; the moments lower that metal by about 8 meV per Sr atom) and O₂ molecules.", "Our list of phases has no other structure of this formula, so none was compared.", "Nearly all the compounds of Ra from which the hull is built are copies of like elements' compounds, so a missing competing phase is likelier than usual.", "Radium has no stable isotope, so this crystal is radioactive.", "The gap in r²SCAN is typically 20 to 30% too narrow, by our tests."], "structure": {"cell": {"a": 3.769, "c": 9.33}, "sites": [["Ra", "1a", 0, 0, 0], ["Sr", "2d", "1/3", "2/3", 0.3438], ["O", "1b", 0, 0, 0.5], ["O", "2d", "1/3", "2/3", 0.8121]], "relaxed_in": "r²SCAN", "before_relaxation": {"source": "a guess, made by putting other elements into another crystal's structure, with its cell estimated from like compounds, by learned potentials and a fit to DFT's volumes", "space_group": "P-3m1", "cell": {"a": 3.774, "c": 9.29}, "sites": [["Ra", "1a", 0, 0, 0], ["Sr", "2d", "1/3", "2/3", 0.3446], ["O", "1b", 0, 0, 0.5], ["O", "2d", "1/3", "2/3", 0.8116]]}}, "values": {"formation_energy_eV_per_atom": -2.783, "energy_above_hull_meV_per_atom": 43, "cohesive_energy_eV_per_atom": 5.05, "band_gap_eV": 3.07, "gap_is_direct": true, "least_direct_gap_eV": 3.07, "density_g_per_cm3": 6.5, "volume_Å3_per_atom": 19.13, "magnetic_order": "none", "formation_energy_with_spin_orbit_eV_per_atom": -2.786, "band_gap_with_spin_orbit_eV": 2.98, "least_direct_gap_with_spin_orbit_eV": 2.98, "dimensions_of_bonding": 3, "is_polar": false, "nearest_neighbours_Å": {"Sr–O": 2.62, "Ra–O": 2.79}, "neighbours": {"Ra": "6 O at 2.79 Å [RaO₆ octahedron, angles 85 to 95°]", "Sr": "6 O at 2.62 Å [SrO₆ octahedron]", "O1": "6 Sr at 2.62 Å", "O2": "3 Sr at 2.62 Å and 3 Ra at 2.79 Å"}, "shortest_distances_of_other_pairs_Å": {"Sr–Sr": 3.64, "Ra–Ra": 3.77, "Ra–Sr": 3.88}, "lowest_mixture_of_other_formulas": [{"formula": "SrO", "space_group": "Fm-3m", "share_of_atoms": 0.667, "formation_energy_eV_per_atom": -2.976, "structure_is_from": "the Materials Project"}, {"formula": "RaO", "space_group": "Fm-3m", "share_of_atoms": 0.333, "formation_energy_eV_per_atom": -2.527, "structure_is_by_analogy": true}], "energy_above_that_mixture_meV_per_atom": 43}, "notes_on_the_results": {"notes": ["Through its 6 O, Ra shares edges with 6 Ra and 6 Sr, and corners with 6 Sr. Through its 6 O, Sr shares edges with 3 Ra and 9 Sr, and corners with 3 Ra and 3 Sr (Sr–O–Sr 180°).", "The relaxed crystal is itself among the listed phases, one built by analogy with a form of BaSr₂O₃.", "No moments survive from a start with parallel spins.", "The band gap is direct, at M."]}, "run_times": {"relaxation_and_ground_state": ["The learned potential PET-MAD, first guess at the structure, which DFT may not use (6 atoms): 7 s on 4 vCPUs (AMD EPYC).", "r²SCAN single point, 3 runs (6 atoms): from 4 s (81 k-points) to 17 s (72 k-points, spin-polarised) on 4 vCPUs (Intel Xeon), summing to 30 s.", "r²SCAN relaxation (6 atoms, 72 k-points, 5 steps): 20 s on 4 vCPUs (Intel Xeon).", "r²SCAN single point with band energies, 3 runs (6 atoms, 72 k-points): from 6 s (bands at 28 k-points) to 14 s (bands at 99 k-points) on 4 vCPUs (Intel Xeon), summing to 26 s.", "r²SCAN+SOC single point with band energies (6 atoms, 81 k-points, bands at 8 k-points): 20 s on 4 vCPUs (Intel Xeon).", "Together these used 6.9 vCPU-minutes."]}}